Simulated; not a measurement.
{"formula": "V4O5F7", "space_group": "P1", "property": "refractive index and optical absorption", "method": {"name": "r²SCAN+U by independent particles, moved to HSE06's gap, without excitons, local fields, phonons or spin–orbit coupling", "program": "dft", "known_error": "We have no test on magnets, and in our tests on 54 other crystals with direct gaps over 1.2 eV, it missed the refractive index measured below the gap by 3% on average."}, "notes": ["The onsets share the error of HSE06's gap. In our tests on seven magnetic oxides of Ti or V, HSE06's gap was 0.9 to 2.2 eV wider than the measured one.", "The remaining notes are on the crystal's structure and ground state.", "In our tests on five chlorides and bromides, the gap in r²SCAN with a U was up to 1.5 eV too narrow. We have tested no fluoride, whose gap may be several eV too narrow.", "r²SCAN+U can choose the wrong magnetic order, or give one to a crystal that really has none.", "A U can give moments to a compound with one d electron that really has none, as it does the metal SrVO₃, and VO₂, whose ions really pair."], "caution": "Some of these results are doubtful; see the notes after them.", "values": {"refractive_index_at_long_wavelengths": 2.02, "electronic_permittivity": 4.1, "refractive_index_at_589_nm": 2.15, "refractive_index_at_589_nm_by_polarisation": {"at 47° from b": 1.73, "at 26° from a": 2.26, "at 28° from c": 2.42}, "birefringence_at_long_wavelengths": 0.56, "birefringence_at_589_nm": 0.696, "abbe_number": 7.8, "onset_of_direct_absorption_at_1_per_μm_eV": 2.81, "onset_above_band_gap_eV": 0.04, "onset_of_direct_absorption_at_10_per_μm_eV": 3.14, "direct_absorption_at_589_nm_per_μm": 0, "efficiency_of_an_ideal_solar_cell_0.5_μm_thick_by_direct_absorption_percent": 6.7}, "structure": {"cell": {"a": 5.098, "b": 5.27, "c": 8.97, "alpha": 73.26, "beta": 73.6, "gamma": 61.19}, "sites": [["V", "1a", 0, 0, 0], ["V", "1a", 0.1978, 0.258, 0.2529], ["V", "1a", 0.4217, 0.5326, 0.4969], ["V", "1a", 0.73, 0.7805, 0.7587], ["O", "1a", 0.0652, 0.6838, 0.588], ["O", "1a", 0.0667, 0.1113, 0.1708], ["O", "1a", 0.355, 0.8477, 0.9167], ["O", "1a", 0.3872, 0.4395, 0.3476], ["O", "1a", 0.8478, 0.9233, 0.8522], ["F", "1a", 0.4418, 0.8914, 0.3847], ["F", "1a", 0.5045, 0.1549, 0.6282], ["F", "1a", 0.5549, 0.2053, 0.0936], ["F", "1a", 0.5602, 0.6092, 0.6661], ["F", "1a", 0.885, 0.3504, 0.4332], ["F", "1a", 0.9267, 0.3872, 0.8755], ["F", "1a", 0.9827, 0.6569, 0.1475]], "relaxed_in": "r²SCAN+U (U = 1 eV on V)", "starting_structure": "a calculated one from the Materials Project"}, "ground_state": {"method": "r²SCAN+U", "program": "dft", "energy_above_hull_meV_per_atom": 14, "magnetic_order": "antiferromagnetic"}, "notes_on_the_results": {"notes": ["Every transition is moved up by 1.43 eV, which makes the least direct gap 2.77 eV, as in HSE06. That is also its band gap.", "The transition across r²SCAN+U's least direct gap is weak: its Kane energy 2|p|²/m is 0.05 eV, as a mean over polarisations. That is summed over the 2 transitions within about 0.03 eV of the lowest. No transition at that point up to 3.0 eV higher has a mean Kane energy of 1 eV.", "Some polarisation reaches 1 per μm at 2.79 eV, and at 3.29 eV all of them do, a spread of 0.50 eV. The first polarisation lies at 5° from a and the last at 47° from b, 89° apart.", "Up to 10 eV, the mean ε₂, smoothed by 0.1 eV, has peaks of 4.3 at 3.3 eV and 4.6 at 6.3 eV.", "Sunlight (AM1.5G) offers 3.3 mA/cm² above the band gap of 2.77 eV, of which a film 500 nm thick on a mirror, with no reflection at its front, absorbs 3.0. With only the radiative loss of a perfect absorber with that gap, a film's efficiency would be 6.7%. That is as uncertain as the absorption near the edge.", "The shift exceeds the gap that it corrects, so the strength of the absorption near the edge is uncertain. Where that absorption is strong, the index is uncertain too, even at long wavelengths. In a magnet one shift for all transitions is crude, and those within an ion's own shell, which colour many such crystals, are missing.", "The remaining notes are on the crystal's structure and ground state.", "Another structure of this formula, one from the Materials Project in space group P1 too but with its atoms arranged differently, lies 8 meV per atom below the crystal."]}, "run_times": {"this_property": ["HSE06 single point with band energies (32 atoms, 16 k-points, bands at 2 k-points, spin-polarised): 2.7 min on 16 vCPUs (Intel Xeon).", "r²SCAN+U single point with independent-particle optics (32 atoms, 120 k-points, 260 bands, k·p interpolation between the k-points, spin-polarised): 2.8 min on 16 vCPUs (AMD EPYC).", "r²SCAN+U single point with independent-particle optics (32 atoms, 120 k-points, 1 k-point for the optics, 81 empty bands, spin-polarised): 9.7 min on 16 vCPUs (Intel Xeon).", "Together these used 4.0 vCPU-hours."]}}